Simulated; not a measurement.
{"formula": "Zn7Ga", "space_group": "I4/mmm", "property": "electric field gradients and quadrupole couplings", "method": {"name": "r²SCAN", "program": "dft", "known_error": "In our tests on 74 crystals, 83 quadrupole couplings of various elements lay typically 10% from the measured ones, and within 25% four times in five, though small ones can be far off."}, "notes": ["The gradients are for atoms at rest. Vzz is the tensor's principal value of largest size. A coupling is the size of eQVzz/h, for the isotope's tabulated quadrupole moment Q (Stone, IAEA, INDC(NDS)-0833, 2021). A site's number counts its element's sites in the structure's order."], "caution": "Some of these results are doubtful; see the notes after them.", "structure": {"cell": {"a": 3.888, "c": 15.565}, "sites": [["Zn", "2a", 0, 0, 0], ["Zn", "4e", 0, 0, 0.2498], ["Zn", "8g", 0, 0.5, 0.128], ["Ga", "2b", 0, 0, 0.5]], "relaxed_in": "r²SCAN", "starting_structure": "a calculated one from the Alexandria database"}, "values": {"sites": {"Zn1": {"Vzz_1e21_V_per_m2": 0.37, "asymmetry": 0.0, "isotope": "67Zn", "quadrupole_coupling_size_MHz": 1.08, "highest_NQR_line_MHz": 0.324}, "Zn2": {"Vzz_1e21_V_per_m2": -0.27, "asymmetry": 0.0, "isotope": "67Zn", "quadrupole_coupling_size_MHz": 0.795, "highest_NQR_line_MHz": 0.239}, "Zn3": {"Vzz_1e21_V_per_m2": null}, "Ga": {"Vzz_1e21_V_per_m2": 0.77, "asymmetry": 0.0, "Vzz_axis": "along c", "isotope": "69Ga", "quadrupole_coupling_size_MHz": 3.18, "highest_NQR_line_MHz": 1.59}}}, "ground_state": {"method": "r²SCAN", "program": "dft", "energy_above_hull_meV_per_atom": 47, "magnetic_order": "none"}, "notes_on_the_results": {"notes": ["In 10²¹ V/m², Vzz comes out as −0.05 (asymmetry 0.58) at Zn3. That isn't given as a value, since it changes much with the k-points.", "By Löwdin's projections, Ga's p orbital along the axis of Vzz holds 1.14 electrons, and the two across it 1.10 each on average. These counts move charge from anions to cations, so they compare only between sites with like neighbours, and to about 0.03 electron. In our tests an imbalance of under 0.2 electron followed the gradient poorly.", "At Zn1 and Zn2, a coarser mesh of k-points may change the gradient by up to a quarter, or by 0.04 × 10²¹ V/m² where it is small."]}, "run_times": {"this_property": ["r²SCAN single point with electric field gradients (8 atoms, 3,456 k-points): 16 s on 16 vCPUs (AMD EPYC).", "r²SCAN single point with electric field gradients (8 atoms, 1,600 k-points): 24 s on 4 vCPUs (AMD EPYC).", "r²SCAN single point (8 atoms, 800 k-points): 18 s on 4 vCPUs (AMD EPYC).", "Together these used 7.1 vCPU-minutes."]}}